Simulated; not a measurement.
{"material": "amorphous Sr₀.₈Ga₀.₂O₁.₁ on 4H-SiC", "family": "amorphous insulators on GaN and silicon carbide", "design": {"channel": "4H-SiC", "host": "Sr", "guest": "Ga", "share": 0.2, "nitrogen": 0}, "what": "band alignment of amorphous Sr₀.₈Ga₀.₂O₁.₁ on 4H-SiC(0001)", "method": "The line-up is the mean of 10 stacks in r²SCAN, and the insulator's edges are the median of 6 vibrating cells in dielectric-dependent PBE0. All were quenched with the learned potential PET-MAD. The channel's edges are HSE06's, with spin–orbit coupling. The code is our DFT code, but for the channel's lattice and spin–orbit shift and the permittivity, which are VASP's. The interfaces are abrupt, with no interlayer. A stack has a gap if r²SCAN gives it over 0.3 eV at its one k-point. The others are averaged in, and the barriers are unsound if they are the majority. VASP is version 6.6.1, in our patched build r9 for the channel, and our patched build r10 for the permittivity. Stacks and cells of the glass are tested by their structures, with limits of our own, and those that fail are left out of the means. A stack fails if no chain of bonds leads through its insulator, if it holds a molecule of N₂, or if it partly crystallised. A cell of the glass fails for either of the last two reasons, and also counts as partly crystallised if neighbouring cations' bond-order vectors q₆ overlap by over 0.5 on average. One with a bond between two anions is also run in r²SCAN on 2×2×2 k-points, and fails unless it has a gap of at least 0.5 eV there. Any that fail several tests are counted under only one. The method's own check against measurements was made without these tests. PET-MAD gives forces in two ways, as the gradient of its energy and by a quicker direct prediction, which needn't agree with it. The glass alone was quenched with the gradient. The stacks, and the glasses in the method's own check against measurements, were quenched with the direct forces. On average, the middles of the stacks' films are 87% as dense as the glass. The optical permittivity is from r²SCAN in VASP.", "check_against_measurements": {"summary": "Barriers for holes were compared with 18 photoemission values from three groups, mostly of simple oxides on GaN. A change of insulator within one group's values was 0.63 eV off, against 1.03 eV for predicting no change, but among the metal oxides alone it was hardly better than predicting no change. Barriers for electrons failed the same check (1.6 eV off, no better than no change), and oxynitrides, the interface's own dipole and the other properties are unchecked.", "properties": {"barrier for holes": {"bar": "missed, with an error in a change of 0.63 eV, where 0.5 was allowed and predicting no change gives 1.03", "least_change_taken_as_resolved": "0.65 eV"}}, "failed": {"barrier for electrons": "an error in a change of 1.63 eV, against a bar of 0.50 and 1.60 for predicting no change"}}, "known_limit": "Against 12 measured cases on GaN and SiC, ten of this method's conduction edges were within about 0.8 eV, as often high as low. MgO's was about 3 eV too low, and that of an oxide of Al and Ti 1.5 eV too high. So a change in the barrier for electrons between insulators was no better than predicting none.", "caveats": ["By our own rule, a cell is partly crystallised if its cations' strongest Bragg peak is over half a perfect crystal's. Glassy ones have 0.15 to 0.4 of it, and some lie between.", "The hybrid's gaps of these glasses can miss those of real films by about 2 eV either way. Silica's is 9.9 eV against a measured 8.9 (Afanas'ev and Stesmans, 2000), and MgO's barriers on GaN are 2.3 eV for holes and 0.1 for electrons, against a measured 1.2 and 2.8 (Supardan and colleagues, 2019)."], "percent_of_stacks_with_a_gap": 80.0, "channel_gap_ev": 3.137, "values": {"electron_barrier_ev": -0.054, "hole_barrier_ev": 1.868, "insulator_gap_ev": 4.952, "density_g_cm3": 4.477, "optical_permittivity": 3.252}, "standard_errors_of_sampling": {"electron_barrier_ev": 0.166, "hole_barrier_ev": 0.166, "insulator_gap_ev": 0.029, "density_g_cm3": 0.022, "optical_permittivity": 0.013}, "tests_of_the_structures": {"stacks": {"calculated": 10, "passed": 10}, "cells_of_the_glass": {"calculated": 6, "passed": 6}}, "definitions": "The barrier for holes is the channel's valence edge less the insulator's, and that for electrons is the insulator's conduction edge less the channel's. By our own rule, the glass's valence edge passes over one filled level for every 20 anions, which in oxides usually puts it 0.2 to 0.7 eV under the highest, and with nitrogen can put it further. Its conduction edge passes over up to as many empty levels that are spread over fewer than ten atoms.", "run_times": ["r²SCAN and HSE06 on the channel's crystal in our DFT code (8 atoms): 8 s on 16 vCPUs (Intel Xeon).", "melt and quench of the insulator on the channel with PET-MAD, 10 runs (285 atoms): 1,102 to 1,656 s each on 16 vCPUs (AMD EPYC).", "r²SCAN relaxation of the stack in our DFT code, 10 runs (381 atoms): 275 to 847 s each on 16 vCPUs (AMD EPYC, Intel Xeon).", "melt, quench and vibrations of the glass with PET-MAD, on its energy's gradient, 6 runs (105 atoms): 2,584 to 2,946 s each on 4 vCPUs (AMD EPYC).", "r²SCAN relaxation of the glass in our DFT code, 6 runs (105 atoms): 150 to 628 s each on 16 vCPUs (AMD EPYC, Intel Xeon).", "levels of the glass in our DFT code, once with HSE06 and twice with dielectric-dependent PBE0, 6 runs (105 atoms): 450 to 543 s each on 16 vCPUs (AMD EPYC, Intel Xeon)."]}